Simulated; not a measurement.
{"material": "Ta(110) on HfO₂(001) (baddeleyite structure)", "family": "metal films on oxides and halides", "design": {"metal": "Ta(110)", "substrate": "HfO2(001)"}, "interface": "Ta(110) on HfO₂(001) (baddeleyite structure)", "metal_structure": "bcc", "model": "A clean film on a clean face, at 0 K. It is strained to a common cell with at least six of its atoms to a layer, and never to a smaller one or a multiple of that, even where the two lattices match, so it usually meets the face at many different sites. The work of adhesion is the work to part them, or twice the metal's surface energy if that is less. The contact angle follows from it by the Young–Dupré equation.", "method": "r²SCAN+rVV10 with PAW at 450 eV, in the DFT code. The learned potential PET-MAD searched for the face's reconstruction and the film's placing, and DFT relaxed the lowest that it found, with the ceramic's lower half held and the film's outer layers rigid. There is no dipole correction. Each material's crystal and surface energy, and an insulator's band edges, were calculated once beforehand, and aren't among this design's timed runs.", "check_against_measurements": {"summary": "The work of adhesion was compared with published wetting, mostly read at second hand (Harding 1970, Ogino 1973, Li 1992, Gladkikh 2015, and others). Nearly all is of liquid drops, whose works were divided by 0.78, the median ratio of the liquids' measured tensions to the calculated surface energies. On 46 pairs, changes were 0.73 J/m² off, against 0.84 for predicting none, but changes of substrate alone were no better than predicting none, and Fe, Co and Ni on silica came out about 1 J/m² too low. So the least change is supported only for a change of metal. A single contact angle, fitted to all pairs, does better, at 0.60. Pairs that reacted in the laboratory were left out, though some are allowed here, such as Ti on MgO. The angle was not scored, and the height and the barrier are unchecked. Three pairs that were found later, on Y₂O₃ and BaTiO₃, were missed by 0.4 to 0.6 J/m², and leave those figures nearly as they are. Only 16 of the listed crystals were compared, so the rest are unchecked, as are films of Sb, Bi and compounds.", "properties": {"work of adhesion": {"bar": "missed, with an error in a change of 0.73 J/m² where at most 0.45 was allowed, and 73% of signs right where 80% were needed", "least_change_taken_as_resolved": "0.8 J/m²"}}, "failed": {"a work of adhesion's change between two substrates": "an error in a change of 0.68 J/m², against a bar of 0.45 and 0.60 for predicting no change"}}, "known_limit": "The work to part is the strained film's, while the metal's surface energy is the unstrained one. The contact angle, the cap on the work of adhesion and any interface energy therefore mix the two, and may be biased where the strain changes the film's area by over 5%, as it does in this cell. The size of that bias wasn't calculated.", "work_of_adhesion_J_per_m2": 2.44, "work_to_part_J_per_m2": 2.44, "work_to_part_before_sides_relax_J_per_m2": 3.38, "work_to_part_by_PET_MAD_J_per_m2": 1.86, "contact_angle_degrees": 98, "metal_surface_energy_J_per_m2": 2.86, "ceramic_surface_energy_mean_of_both_faces_J_per_m2": 2.01, "first_layer_above_highest_ceramic_atom_angstrom": 1.43, "first_layer_to_nearest_ceramic_atom": {"Ta–O": {"least_angstrom": 2.1, "mean_angstrom": 2.23}, "Ta–Hf": {"least_angstrom": 2.83, "mean_angstrom": 3.12}}, "area_angstrom2": 79.2, "film_principal_strains": [-0.0116, -0.0514], "angle_as_laid_between_film_shortest_in_plane_bond_and_face_shortest_repeat_degrees": 9.6, "k_mesh": [5, 2, 1], "electron_barrier_with_HSE06_edges_eV": 1.39, "ceramic_HSE06_gap_on_its_mesh_eV": 5.71, "barrier_range_over_the_middle_atoms_eV": 0.6, "barrier_definition": "The bulk's HSE06 conduction edge, lined up on the electrostatic potential at the slab's middle atoms, less the slab's r²SCAN+rVV10 Fermi level. The range is the span of those atoms' line-ups. That span is between single sites of a thin, relaxed slab, and isn't the mean's error. In 101 test designs the innermost atoms alone moved the mean by at most about 0.25 eV.", "bulk_HSE06_and_r2SCAN_edges_seconds_on_16_CPUs": 60, "structure_relaxed_by_PET_MAD": {"cell_angstrom": [[0.0, 5.184, 0.0], [-15.277, 0.0, 0.0], [0.0, 0.0, 29.866]], "elements": ["O", "O", "O", "O", "O", "O", "Hf", "Hf", "Hf", "Hf", "Hf", "Hf", "O", "O", "O", "O", "O", "O", "O", "O", "O", "O", "O", "O", "Hf", "Hf", "Hf", "Hf", "Hf", "Hf", "O", "O", "O", "O", "O", "O", "O", "O", "O", "O", "O", "O", "Hf", "Hf", "Hf", "Hf", "Hf", "Hf", "O", "O", "O", "O", "O", "O", "O", "O", "O", "O", "O", "O", "Hf", "Hf", "Hf", "Hf", "Hf", "Hf", "O", "O", "O", "O", "O", "O", "Ta", "Ta", "Ta", "Ta", "Ta", "Ta", "Ta", "Ta", "Ta", "Ta", "Ta", "Ta", "Ta", "Ta", "Ta", "Ta", "Ta", "Ta", "Ta", "Ta", "Ta", "Ta", "Ta", "Ta", "Ta", "Ta", "Ta", "Ta", "Ta", "Ta", "Ta", "Ta", "Ta", "Ta", "Ta", "Ta", "Ta", "Ta", "Ta", "Ta", "Ta", "Ta", "Ta", "Ta"], "positions_angstrom": [[-8.697, 1.514, 5.5], [-3.605, 1.514, 5.5], [-13.789, 1.514, 5.5], [-6.39, 4.166, 5.854], [-1.298, 4.166, 5.854], [-11.482, 4.166, 5.854], [-9.917, 0.239, 6.414], [-4.824, 0.239, 6.414], [-15.009, 0.239, 6.414], [-7.562, 2.762, 6.657], [-2.47, 2.762, 6.657], [-12.654, 2.762, 6.657], [-6.056, 1.546, 7.155], [-0.964, 1.546, 7.155], [-11.149, 1.546, 7.155], [-9.146, 3.871, 7.583], [-4.054, 3.871, 7.583], [-14.238, 3.871, 7.583], [-8.776, 1.202, 8.057], [-3.684, 1.202, 8.057], [-13.869, 1.202, 8.057], [-6.828, 3.508, 8.587], [-1.736, 3.508, 8.587], [-11.92, 3.508, 8.587], [-5.155, 2.372, 8.974], [-0.063, 2.372, 8.974], [-10.248, 2.372, 8.974], [-8.012, 4.947, 9.362], [-2.92, 4.947, 9.362], [-13.104, 4.947, 9.362], [-6.357, 0.927, 9.732], [-1.264, 0.927, 9.732], [-11.449, 0.927, 9.732], [-9.597, 3.844, 10.377], [-4.505, 3.844, 10.377], [-14.69, 3.844, 10.377], [-9.12, 1.312, 10.66], [-4.029, 1.324, 10.707], [-14.2, 1.314, 10.688], [-7.241, 4.243, 11.236], [-2.155, 4.231, 11.243], [-12.304, 4.183, 11.225], [-5.593, 0.216, 11.601], [-0.513, 0.213, 11.578], [-10.685, 0.204, 11.579], [-8.431, 2.791, 11.973], [-3.399, 2.834, 12.028], [-13.541, 2.803, 12.001], [-6.76, 1.658, 12.403], [-1.726, 1.633, 12.416], [-11.966, 1.51, 12.561], [-10.023, 3.865, 12.964], [-4.917, 3.981, 13.044], [-15.041, 3.938, 12.922], [-9.556, 1.261, 13.252], [-4.422, 1.364, 13.42], [-14.611, 1.32, 13.359], [-7.638, 3.57, 13.82], [-2.511, 3.629, 13.851], [-12.671, 3.604, 13.866], [-6.055, 2.423, 14.297], [-0.912, 2.444, 14.189], [-11.04, 2.418, 14.228], [-8.892, 4.945, 14.535], [-3.672, 5.062, 14.633], [-13.871, 5.009, 14.568], [-7.35, 0.984, 14.942], [-2.017, 1.04, 15.181], [-12.224, 1.258, 15.566], [-4.834, 3.468, 15.736], [-15.359, 3.888, 15.396], [-10.567, 4.081, 15.625], [-17.552, 7.211, 17.114], [-16.126, 5.04, 17.03], [-14.817, 7.92, 17.195], [-20.245, 6.849, 17.292], [-18.967, 4.391, 17.404], [-23.002, 6.369, 16.95], [-21.715, 4.008, 17.252], [-25.824, 5.879, 17.046], [-24.435, 8.654, 17.262], [-28.611, 5.622, 17.309], [-27.247, 8.339, 17.109], [-16.804, 8.765, 19.544], [-15.441, 6.386, 19.568], [-14.052, 4.039, 19.593], [-19.609, 8.255, 19.641], [-18.198, 5.939, 19.619], [-22.402, 7.787, 19.583], [-20.999, 5.419, 19.615], [-25.167, 7.323, 19.574], [-23.766, 4.972, 19.567], [-27.927, 6.898, 19.578], [-26.533, 4.516, 19.536], [-17.518, 7.333, 22.036], [-16.129, 4.976, 22.036], [-14.74, 7.804, 22.036], [-20.296, 6.862, 22.036], [-18.907, 4.505, 22.036], [-23.073, 6.39, 22.036], [-21.684, 4.034, 22.036], [-25.851, 5.919, 22.036], [-24.462, 8.746, 22.036], [-28.628, 5.448, 22.036], [-27.24, 8.275, 22.036], [-16.824, 8.746, 24.366], [-15.435, 6.39, 24.366], [-14.046, 4.034, 24.366], [-19.601, 8.275, 24.366], [-18.212, 5.919, 24.366], [-22.379, 7.804, 24.366], [-20.99, 5.448, 24.366], [-25.156, 7.333, 24.366], [-23.768, 4.976, 24.366], [-27.934, 6.861, 24.366], [-26.545, 4.505, 24.366]]}, "structure_relaxed_by_DFT": {"cell_angstrom": [[0.0, 5.184, 0.0], [-15.277, 0.0, 0.0], [0.0, 0.0, 29.866]], "elements": ["O", "O", "O", "O", "O", "O", "Hf", "Hf", "Hf", "Hf", "Hf", "Hf", "O", "O", "O", "O", "O", "O", "O", "O", "O", "O", "O", "O", "Hf", "Hf", "Hf", "Hf", "Hf", "Hf", "O", "O", "O", "O", "O", "O", "O", "O", "O", "O", "O", "O", "Hf", "Hf", "Hf", "Hf", "Hf", "Hf", "O", "O", "O", "O", "O", "O", "O", "O", "O", "O", "O", "O", "Hf", "Hf", "Hf", "Hf", "Hf", "Hf", "O", "O", "O", "O", "O", "O", "Ta", "Ta", "Ta", "Ta", "Ta", "Ta", "Ta", "Ta", "Ta", "Ta", "Ta", "Ta", "Ta", "Ta", "Ta", "Ta", "Ta", "Ta", "Ta", "Ta", "Ta", "Ta", "Ta", "Ta", "Ta", "Ta", "Ta", "Ta", "Ta", "Ta", "Ta", "Ta", "Ta", "Ta", "Ta", "Ta", "Ta", "Ta", "Ta", "Ta", "Ta", "Ta", "Ta", "Ta"], "positions_angstrom": [[-8.697, 1.514, 5.5], [-3.605, 1.514, 5.5], [-13.789, 1.514, 5.5], [-6.39, 4.166, 5.854], [-1.298, 4.166, 5.854], [-11.482, 4.166, 5.854], [-9.917, 0.239, 6.414], [-4.824, 0.239, 6.414], [-15.009, 0.239, 6.414], [-7.562, 2.762, 6.657], [-2.47, 2.762, 6.657], [-12.654, 2.762, 6.657], [-6.056, 1.546, 7.155], [-0.964, 1.546, 7.155], [-11.149, 1.546, 7.155], [-9.146, 3.871, 7.583], [-4.054, 3.871, 7.583], [-14.238, 3.871, 7.583], [-8.776, 1.202, 8.057], [-3.684, 1.202, 8.057], [-13.869, 1.202, 8.057], [-6.828, 3.508, 8.587], [-1.736, 3.508, 8.587], [-11.92, 3.508, 8.587], [-5.155, 2.372, 8.974], [-0.063, 2.372, 8.974], [-10.248, 2.372, 8.974], [-8.012, 4.947, 9.362], [-2.92, 4.947, 9.362], [-13.104, 4.947, 9.362], [-6.357, 0.927, 9.732], [-1.264, 0.927, 9.732], [-11.449, 0.927, 9.732], [-9.597, 3.844, 10.377], [-4.505, 3.844, 10.377], [-14.69, 3.844, 10.377], [-9.13, 1.315, 10.635], [-4.031, 1.322, 10.678], [-14.203, 1.313, 10.672], [-7.241, 4.249, 11.215], [-2.151, 4.23, 11.216], [-12.295, 4.167, 11.2], [-5.587, 0.221, 11.62], [-0.514, 0.221, 11.604], [-10.681, 0.196, 11.598], [-8.412, 2.787, 11.983], [-3.384, 2.825, 12.036], [-13.532, 2.796, 12.025], [-6.761, 1.655, 12.362], [-1.734, 1.622, 12.403], [-11.984, 1.456, 12.58], [-10.004, 3.877, 12.947], [-4.904, 3.983, 13.014], [-15.015, 3.961, 12.893], [-9.543, 1.27, 13.219], [-4.431, 1.366, 13.39], [-14.628, 1.348, 13.352], [-7.617, 3.569, 13.792], [-2.484, 3.633, 13.803], [-12.645, 3.589, 13.845], [-6.036, 2.428, 14.315], [-0.898, 2.472, 14.23], [-11.006, 2.407, 14.253], [-8.864, 4.962, 14.51], [-3.637, 5.061, 14.589], [-13.791, 5.045, 14.528], [-7.304, 0.944, 14.894], [-1.998, 1.02, 15.132], [-12.218, 1.294, 15.557], [-4.861, 3.551, 15.704], [-15.299, 3.948, 15.345], [-10.563, 4.081, 15.603], [-17.565, 7.3, 17.083], [-16.161, 5.106, 16.976], [-14.825, 7.994, 17.131], [-20.267, 6.897, 17.232], [-18.982, 4.472, 17.36], [-23.01, 6.385, 16.935], [-21.737, 4.031, 17.187], [-25.8, 5.892, 16.986], [-24.424, 8.674, 17.198], [-28.61, 5.664, 17.275], [-27.27, 8.388, 17.081], [-16.83, 8.812, 19.512], [-15.45, 6.448, 19.519], [-14.073, 4.097, 19.542], [-19.626, 8.288, 19.6], [-18.204, 5.979, 19.573], [-22.425, 7.834, 19.546], [-21.017, 5.471, 19.56], [-25.186, 7.348, 19.514], [-23.781, 5.005, 19.512], [-27.945, 6.953, 19.54], [-26.557, 4.558, 19.49], [-17.533, 7.374, 21.931], [-16.144, 5.017, 21.931], [-14.755, 7.845, 21.931], [-20.311, 6.902, 21.931], [-18.922, 4.546, 21.931], [-23.088, 6.431, 21.931], [-21.7, 4.075, 21.931], [-25.866, 5.96, 21.931], [-24.477, 8.787, 21.931], [-28.644, 5.488, 21.931], [-27.255, 8.316, 21.931], [-16.839, 8.787, 24.261], [-15.45, 6.431, 24.261], [-14.061, 4.075, 24.261], [-19.616, 8.316, 24.261], [-18.227, 5.96, 24.261], [-22.394, 7.845, 24.261], [-21.005, 5.488, 24.261], [-25.172, 7.374, 24.261], [-23.783, 5.017, 24.261], [-27.949, 6.902, 24.261], [-26.56, 4.546, 24.261]]}, "notes_on_the_results": {"warnings": ["The ceramic's highest atom, from which the height is taken, is one O that stands 0.22 Å higher than the top of the bare face. It needn't have risen alone."]}, "run_times": ["search of a film's placings with PET-MAD (116 atoms): 89 s on 16 vCPUs (AMD EPYC).", "r²SCAN+rVV10 relaxation of a slab, 5 runs (44 to 116 atoms): 64 to 471 s each on 16 vCPUs (AMD EPYC, Intel Xeon).", "r²SCAN+rVV10 levels of a slab (116 atoms): 102 s on 16 vCPUs (AMD EPYC)."]}